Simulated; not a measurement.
{"formula": "LaRh3Ga2", "space_group": "P6/mmm", "property": "orbital make-up of the electronic states", "method": {"name": "r²SCAN, with Löwdin's projections of the states", "program": "our DFT code", "known_error": "In our tests on 61 crystals, our DFT code and VASP agreed within 0.05 eV on a centre and 1 point on a share nine times in ten, but another choice of orbitals often changes a share by 10 to 60% of itself, and typically moves a centre by 0.1 eV, or by 0.3 for an early metal's d and 0.7 for a metal's p."}, "notes": ["Our DFT code projects the states on free atoms' orbitals, made orthogonal by Löwdin's method, and our own script averages over energy, so counts and shares are approximate.", "A shell's centre is the mean energy of the middle 80% of its filled states, over all its element's atoms, and its marks are the means around their 10% and 90% points. Its count includes its share of the bonds, so a formally empty shell has one too.", "Energies are from the Fermi level, and states are counted down to −12 eV, or −17 for La 5d, Ga 4s and Ga 4p. A shell may have gaps between its marks, so its centre is a mean and needn't be a level. Weight in a distant band can pull a mark far out, and the centre too.", "Densities of states are of both spins, and are converged to about 5%, except beside narrow peaks and in dips. Those at the Fermi level are averaged over about 0.1 eV, so beside a steep edge they take in its tail.", "The rest of the states lies in shells that aren't named, such as most elements' outer s, or in no orbital, as between the atoms. Most metals' empty p shells aren't projected on, so their neighbours' counts and shares take in part of that weight.", "The d shell of La is wide enough to take in part of the neighbours' states, so its weight in the filled states and at the Fermi level can be too high.", "The f shell of La is empty in the free atom, so its count is mixed in from other states, and its weight in the filled states and at the Fermi level depends much on the projection."], "values": {"filled_shells": {"La 5d": {"electrons_per_atom": 2.0, "centre_eV": -2.6, "lower_mark_eV": -6.4, "upper_mark_eV": -0.5}, "La 4f": {"electrons_per_atom": 0.2, "centre_eV": -1.78, "lower_mark_eV": -4.0, "upper_mark_eV": -0.4}, "Rh 4d": {"electrons_per_atom": 8.4, "centre_eV": -2.33, "lower_mark_eV": -4.3, "upper_mark_eV": -0.9}, "Ga 4s": {"electrons_per_atom": 1.1, "centre_eV": -7.02, "lower_mark_eV": -8.5, "upper_mark_eV": -3.1}, "Ga 4p": {"electrons_per_atom": 2.0, "centre_eV": -3.23, "lower_mark_eV": -5.8, "upper_mark_eV": -0.8}}, "states_at_the_fermi_level_per_eV_per_atom": 0.53, "mean_states_per_eV_per_atom_in_ranges_from_the_fermi_level": {"−1.5 to 0 eV": 1.02, "−0.3 to 0 eV": 0.53, "0 to 0.3 eV": 0.45, "0 to 1.5 eV": 0.43}, "shares_at_the_fermi_level_percent": {"Rh 4d": 45, "Ga 4p": 23, "La 5d": 16, "La 4f": 2, "Ga 4s": 2, "the rest": 10}, "states_at_the_fermi_level_per_eV_per_atom_of_its_element": {"La 5d": 0.52, "La 4f": 0.077, "Rh 4d": 0.48, "Ga 4s": 0.035, "Ga 4p": 0.37}}, "structure": {"cell": {"a": 5.654, "c": 3.79}, "sites": [["La", "1a", 0, 0, 0], ["Rh", "3g", 0.5, 0, 0.5], ["Ga", "2c", "1/3", "2/3", 0]], "relaxed_in": "r²SCAN", "starting_structure": "a calculated one from the Materials Project"}, "ground_state": {"method": "r²SCAN", "program": "our DFT code", "energy_above_hull_meV_per_atom": 0, "magnetic_order": "none"}, "notes_on_the_results": {"notes": ["Within 1.5 eV of the Fermi level the density of states, per eV and atom and averaged over about 0.1 eV, is highest (1.98) at −1.20 eV. Within 1.5 eV of the Fermi level it is lowest (0.29) at +0.35 eV."]}, "run_times": {"this_property": ["Our DFT code, r²SCAN single point with density of states (6 atoms, 441 k-points, 3,332-point k-mesh for the density of states): 28 s on 4 vCPUs (Intel Xeon)."]}}